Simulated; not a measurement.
{"formula": "Li2C6H4O8S2·2H2O", "space_group": "P-1", "property": "one free layer's structure and bands, and the energy to peel it off the crystal", "method": {"name": "r²SCAN+rVV10, with HSE06 for the gap that is marked so", "program": "dft", "known_error": "In our tests its exfoliation energies lay within the wide scatter of measurements for three crystals and 35% under the one measurement for a fourth, the gaps of 11 monolayers were on average a fifth narrower than tunnelling spectra give on a substrate (which itself narrows them), and the ionisation energies of three dichalcogenides were within 0.15 eV of the usual values on a substrate, so that with the narrow gaps their affinities came out 0.4 to 0.6 eV too large, while wide-gap BN's ionisation energy was 1.5 eV too small. Those tests were all without HSE06."}, "notes": ["The layers touch through hydrogen atoms and may be held by hydrogen bonds, which hold none of the crystals in our tests.", "Here k is in the reciprocal vectors of the layer's cell.", "The layer's values leave out spin–orbit coupling.", "The shortest contact between the crystal's layers is H–O.", "The layer was relaxed with about 14 Å of vacuum between its images, keeping its symmetry, and wasn't tested for distortions or unstable vibrations. Its cell is converged to about 0.3% by its stress, with any steps made between relaxations in fixed cells.", "The space group and the ground state are the bulk crystal's, as are the sizes of the errors in the later notes, though their warnings about the method hold for the layer too.", "The remaining notes are on the crystal's structure and ground state.", "The gap in r²SCAN+rVV10 is typically 20 to 30% too narrow, by our tests."], "caution": "Some of these results are doubtful; see the notes after them.", "structure": {"free_layer": {"layer_group_in_its_standard_setting": "p-1", "cell": {"a": 4.741, "b": 8.231, "gamma": 96.95}, "columns": ["element", "x", "y", "height_Å"], "atoms": [["Li", 0.2656, 0.0066, -0.932], ["Li", 0.7344, 0.9934, 0.932], ["H", 0.3628, 0.1562, -3.147], ["H", 0.4861, 0.9915, -3.099], ["H", 0.7269, 0.4325, -2.079], ["H", 0.8078, 0.1617, -1.618], ["H", 0.1922, 0.8383, 1.618], ["H", 0.2731, 0.5675, 2.079], ["H", 0.5139, 0.0085, 3.099], ["H", 0.6372, 0.8438, 3.147], ["C", 0.8459, 0.46, -1.165], ["C", 0.8698, 0.618, -0.661], ["C", 0.9764, 0.341, -0.507], ["C", 0.0236, 0.659, 0.507], ["C", 0.1302, 0.382, 0.661], ["C", 0.1541, 0.54, 1.165], ["O", 0.4896, 0.096, -2.649], ["O", 0.5524, 0.6987, -2.634], ["O", 0.9744, 0.8829, -2.031], ["O", 0.9612, 0.184, -0.966], ["O", 0.5643, 0.8574, -0.573], ["O", 0.4357, 0.1426, 0.573], ["O", 0.0388, 0.816, 0.966], ["O", 0.0256, 0.1171, 2.031], ["O", 0.4476, 0.3013, 2.634], ["O", 0.5104, 0.904, 2.649], ["S", 0.7272, 0.7731, -1.568], ["S", 0.2728, 0.2269, 1.568]], "relaxed_in": "r²SCAN+rVV10"}, "bulk_crystal": {"cell": {"a": 4.686, "b": 7.057, "c": 8.341, "alpha": 92.62, "beta": 95.51, "gamma": 101.29}, "sites": [["Li", "2i", 0.1804, 0.3529, 0.4726], ["H", "2i", 0.0032, 0.0753, 0.2818], ["H", "2i", 0.2344, 0.9757, 0.6078], ["H", "2i", 0.3348, 0.8078, 0.9541], ["H", "2i", 0.3718, 0.7324, 0.6853], ["C", "2i", 0.4065, 0.6729, 0.9729], ["C", "2i", 0.4048, 0.5984, 0.1241], ["C", "2i", 0.5022, 0.5744, 0.8471], ["O", "2i", 0.11, 0.8623, 0.6471], ["O", "2i", 0.0796, 0.5903, 0.3586], ["O", "2i", 0.1892, 0.8893, 0.2162], ["O", "2i", 0.4387, 0.2068, 0.5987], ["O", "2i", 0.5074, 0.641, 0.6972], ["S", "2i", 0.298, 0.7291, 0.2853]], "relaxed_in": "r²SCAN+rVV10", "starting_structure": "a measured one from the Crystallography Open Database"}}, "values": {"exfoliation_energy_meV_per_Å2": 41.6, "exfoliation_energy_meV_per_atom": 58, "exfoliation_energy_without_relaxing_the_layer_meV_per_Å2": 53.6, "layer_band_gap_eV": 3.56, "layer_gap_is_direct": true, "layer_valence_top_at": "k = (0, 0.5)", "layer_conduction_bottom_at": "k = (0, 0.5)", "layer_band_gap_hse06_eV": 4.37, "layer_ionisation_energy_eV": 5.63, "layer_electron_affinity_eV": 2.07, "layer_magnetic_order": "none", "layer_thickness_between_outermost_nuclei_Å": 6.29, "layer_strain_when_freed_percent": {"least": -2.0, "greatest": 1.6}, "layer_spacing_in_the_crystal_Å": 6.9, "shortest_contact_between_layers_Å": 1.73}, "ground_state": {"method": "r²SCAN+rVV10", "program": "dft", "energy_above_hull_meV_per_atom": 126, "magnetic_order": "none"}, "notes_on_the_results": {"notes": ["The layer changes its shape when it's freed, with atoms moving by up to 0.9 Å.", "Where the edges lie is less sure than the gap, since other valleys may come close.", "In HSE06, by the DFT code, at the same positions and without spin–orbit coupling, the layer's gap is 4.37 eV, direct or nearly so. The crystal's gap in HSE06 is 4.18 eV."]}, "run_times": {"this_property": ["r²SCAN+rVV10 single point, 15 runs (28 atoms): from 6 s to 10 s (both of those: 60 k-points) on 16 vCPUs (AMD EPYC), summing to 2.0 min.", "r²SCAN+rVV10 relaxation in a fixed cell, 9 runs (28 atoms): from 13 s (15 k-points, cell with vacuum, 7 steps) to 21 s (15 k-points, cell with vacuum, 12 steps) on 16 vCPUs (AMD EPYC), summing to 2.5 min.", "r²SCAN+rVV10 single point with band energies, 2 runs (28 atoms, 15 k-points, cell with vacuum): 10 s (bands at 14 k-points) and 25 s (bands at 72 k-points) on 16 vCPUs (AMD EPYC).", "HSE06 single point with band energies (28 atoms, 12 k-points, bands at 2 k-points, cell with vacuum): 25 s on 32 vCPUs (AMD EPYC).", "HSE06 single point with band energies (28 atoms, 24 k-points, bands at 2 k-points): 18 s on 16 vCPUs (AMD EPYC).", "Together these used 99 vCPU-minutes."]}}